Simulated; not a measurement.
{"step": "Mo((CH3)3CN)2* → Mo((CH3)3CN)* + (CH3)3CN*", "face": "Mo(321)", "about": "Part of a network of reactions for the thermal atomic layer deposition of Mo on itself. The slab was cut from the crystal at rev-vdW-DF2's lattice (a = 3.149 Å), and is 8.2 Å thick, with its lowest 45% of atoms held. It has narrow (110) terraces, between close-packed steps. In rev-vdW-DF2's tests of this slab with Cl, CO and an adatom, a finer k-mesh than the energies' moved an energy of adsorption by up to 0.02 eV (0.9%), a wider cell (where the site was the same) by 0.010 eV (0.5%), and more held layers by 0.007 eV (0.4%), where the percentages are of those energies' mean size.", "method": "Plane-wave PAW DFT in our DFT code. rev-vdW-DF2 made the structures and vibrations, from starts that learned potentials proposed, and r²SCAN+rVV10, optB88-vdW and RPBE are single points on those structures. optB88-vdW is close kin to rev-vdW-DF2, so their agreement shows little, and RPBE has no dispersion, so it binds large fragments too weakly. A star marks what is adsorbed. Each fragment is alone in its cell on a clean face, where a film that grows is crowded and rough. Energies are electronic, with no zero-point energy unless they say so. The slab is Mo99, with its lowest 45 atoms held, in a cell of 1.67 nm² by 27.5 Å, with a dipole correction. Its k-mesh is 2×2 shifted for structures and 2×2 shifted for energies, which are extrapolated from a Gaussian smearing of 0.2 eV. Each energy had a search for lower electronic states. rev-vdW-DF2's also tested for a magnet, and the other methods have spin only where it found one. Wavenumbers are with the slab held still, so by the reduced mass the stretch of a bond to one of its atoms is too low, by up to about half where that atom is much the lighter. Reactants and products are each at their lowest found, and apart, from runs that aren't among those timed here. Atoms count as bonded within 1.22 times the sum of their covalent radii plus 0.1 Å, and hollows of different stacking aren't told apart.", "search": "The learned potential PET-MAD began 18 scans and 40 guesses with the bonds half made, and refined the lowest, which it also tried at 24 other places. Another learned potential climbed from 32 copies of the lowest tops. DFT tried 2 of the lowest paths, and a lower one may exist. Moves between sites and conformers are taken to be faster than the step. One calculator jumped between all these structures, which is the likely cause of any warning on its trajectory's energy.", "known_errors": ["Against 15 barriers of small molecules on Ru, Rh, Ir and NiAl, derived from measurements (three are those of functionals that match molecular beams, one of them RPBE), the mean absolute error was 0.41 eV (46% of the mean size) in rev-vdW-DF2, 0.50 (55%) in r²SCAN+rVV10, 0.35 (39%) in optB88-vdW and 0.16 (18%) in RPBE. On average rev-vdW-DF2 put the 7 from the gas 0.56 eV (77%) too low, the 5 splittings on the surface 0.29 eV (31%) too low and the 3 recombinations 0.28 eV (22%) too high. In rev-vdW-DF2, 29 differences between them of over 0.2 eV (0.87 on average) were 58% off, and 86% had the right sign. So rev-vdW-DF2 missed our pass mark (0.2 eV and 25%, with differences under 50% off and 85% right in sign). RPBE met it. Trends between faces are barely tested. No measured case had a halogen, a precursor or a large ligand, or was on Mo or a silicide.", "In all 26 whole reactions that were checked against tabulated enthalpies (of metal halides, carbonyls and RuO₄), all four methods put the way from the gaseous precursor to the film too far uphill, by a mean 1.6 to 1.9 eV a molecule (47% to 57% of the mean size). Their spread doesn't show this error, and how it's shared among the steps is unknown.", "A random 162 steps were searched again on PET-MAD alone, about three times as hard and from another seed. In rev-vdW-DF2 its top was over 0.1 eV lower (about 14% of a typical barrier) in 24, and that much higher in 11. Only 10 of the lower ones were converged saddles that lead to the products, and those were at most 0.5 eV lower.", "As a test of the program alone, VASP made r²SCAN+rVV10 single points on the same structures for 1099 steps of smaller fragments without spin. Its barriers differed from our DFT code's by a mean 0.004 eV (0.6% of their mean size), and by at most 0.03."], "outcome": "The top is a saddle that was converged on DFT's forces, with a negative curvature along its mode. DFT relaxations from its two sides gave the structures before and after it. Those could stop at 0.05 eV/Å, so either may be a shelf and no true minimum.", "top_above_the_reactants_eV": {"rev-vdW-DF2": 0.65, "r²SCAN+rVV10": 0.67, "optB88-vdW": 0.63, "RPBE": 0.55, "range": "0.12 eV, 19% of their mean size (0.04 eV without RPBE)"}, "reaction_energy_eV": {"rev-vdW-DF2": -0.02, "r²SCAN+rVV10": -0.03, "optB88-vdW": -0.03, "RPBE": -0.41, "range": "0.39 eV, 318% of their mean size (0.01 eV without RPBE)", "signs": "too near zero to tell"}, "rates": {"about": "By transition-state theory, at kT/h over the highest in free energy of the top and the two sides, with no tunnelling, diffusion or count of equivalent paths. Where two fragments meet, a constant is per site, and is to be multiplied by both coverages. The adsorbate's atoms vibrate harmonically on a rigid slab, with imaginary modes and those under 50 cm⁻¹ raised to that, which understates the entropy of what is loosely bound.", "°C": [200, 300, 400], "forward": {"rev-vdW-DF2_zero_point_change_to_the_top_eV": -0.02, "rev-vdW-DF2_prefactor_over_the_top_at_300_°C_per_s": "1.3e+13", "log10_rate_constant_per_s": {"rev-vdW-DF2": [6.4, 7.6, 8.4], "r²SCAN+rVV10": [6.1, 7.4, 8.3], "optB88-vdW": [6.6, 7.7, 8.6], "RPBE": [7.4, 8.4, 9.1], "range": [1.3, 1.0, 0.8], "range_without_RPBE": [0.5, 0.3, 0.3]}}, "backward": {"rev-vdW-DF2_zero_point_change_to_the_top_eV": -0.03, "rev-vdW-DF2_prefactor_over_the_top_at_300_°C_per_s": "9.7e+11", "log10_rate_constant_per_s": {"rev-vdW-DF2": [5.1, 6.3, 7.2], "r²SCAN+rVV10": [4.7, 6.0, 6.9], "optB88-vdW": [5.2, 6.4, 7.2], "RPBE": [2.0, 3.7, 5.0], "range": [3.2, 2.7, 2.2], "range_without_RPBE": [0.5, 0.4, 0.3]}}}, "in_rev-vdW-DF2": {"apart": {"Mo((CH3)3CN)2*": "Mo to 6 Mo; N to 2 Mo (×2)", "Mo((CH3)3CN)*": "Mo to 6 Mo; N to 2 Mo", "(CH3)3CN*": "N to 3 Mo"}, "along_the_path": {"before": {"eV_against_the_top_on_the_structures_mesh": -0.65, "parting_Mo1–N29_Å": 2.06, "bonded": "Mo to 6 Mo; N to 2 Mo (×2)"}, "top": {"eV_against_the_top_on_the_structures_mesh": 0.0, "parting_Mo1–N29_Å": 2.89, "bonded": "Mo to 6 Mo; N to 2 Mo; N to 4 Mo"}, "after": {"eV_against_the_top_on_the_structures_mesh": -0.63, "parting_Mo1–N29_Å": 3.67, "bonded": "Mo to 6 Mo; N to 2 Mo; N to 3 Mo"}}, "at_the_top": {"bonds_to_the_slab_Å": {"Mo1–Mo(s)": [2.39, 2.65, 2.75, 2.9, 3.01, 3.01], "N15–Mo(s)": [2.09, 2.11], "N29–Mo(s)": [2.09, 2.14, 2.57, 2.6]}, "own_bonds_Å": {"C2–C6": 1.54, "C6–C7": 1.54, "C6–C11": 1.53, "Mo1–N15": 2.11, "C6–N15": 1.5, "C16–C20": 1.53, "C20–C21": 1.54, "C20–C25": 1.53, "C20–N29": 1.5}, "bader_charge_e": -1.52, "bader_charges_e": {"Mo1": 0.38, "C2": 0.01, "C6": 0.34, "C7": 0.01, "C11": 0.02, "N15": -1.23, "C16": 0.01, "C20": 0.33, "C21": -0.0, "C25": 0.01, "N29": -1.21}, "work_function_eV": {"clean": 4.46, "with_it": 3.74}, "d_band_centre_of_the_bonded_atoms_when_clean_eV": -0.18, "largest_move_of_a_slab_atom_Å": 0.12, "wavenumbers_cm-1": "168i 47 58 66 72 92 97 119 128 187 202 210 213 221 227 231 267 272 291 299 330 348 367 371 375 453 483 484 516 524 538 753 760 875 884 892 893 893 897 911 925 996 998 1005 1007 1136 1149 1182 1196 1201 1202 1333 1337 1339 1342 1364 1368 1378 1403 1410 1413 1415 1421 1428 1433 1439 1442 1444 1451 2804 2825 2899 2908 2911 2930 2947 2953 2966 2973 2979 2991 2993 2998 3002 3003 3004 3017", "structure_Å": "Mo1 0.00 0.00 0.74; C2 2.16 -3.21 3.05; H3 3.09 -2.79 2.64; H4 1.91 -4.11 2.46; H5 2.34 -3.52 4.09; C6 1.02 -2.19 2.99; C7 -0.26 -2.83 3.55; H8 -0.11 -3.15 4.59; H9 -0.52 -3.73 2.95; H10 -1.11 -2.14 3.51; C11 1.41 -0.96 3.82; H12 0.60 -0.21 3.84; H13 2.30 -0.48 3.40; H14 1.62 -1.25 4.86; N15 0.80 -1.77 1.57; C16 -2.20 0.43 2.85; H17 -1.29 -0.17 2.58; H18 -3.05 -0.03 2.34; H19 -2.30 0.29 3.94; C20 -2.06 1.91 2.49; C21 -3.31 2.64 3.01; H22 -3.42 2.52 4.09; H23 -3.26 3.72 2.78; H24 -4.23 2.22 2.55; C25 -0.81 2.51 3.16; H26 -0.85 2.37 4.25; H27 0.11 2.03 2.77; H28 -0.74 3.58 2.94; N29 -1.97 2.09 1.01; Mo(s) -0.36 -0.74 -1.50; Mo(s) 2.03 0.67 -1.39; Mo(s) -2.41 0.82 -0.66; Mo(s) 0.01 2.27 -0.62; Mo(s) -0.19 -2.94 0.11; Mo(s) 2.23 -1.48 0.08; Mo(s) -4.35 2.51 0.03; Mo(s) -1.93 3.91 -0.02"}}, "notes": ["Whatever has over nine atoms other than H is in a wider cell than the rest. Each energy is taken against its own cell's clean slab."], "run_times": ["a search for a fragment's poses with the learned potential PET-MAD (128 atoms): 1,039 s on 16 vCPUs (AMD EPYC).", "a search for a step's saddles with the learned potential PET-MAD (128 atoms): 1,286 s on 16 vCPUs (AMD EPYC).", "rev-vdW-DF2 search for a saddle and its ends in our DFT code, with the learned potential PET-MAD choosing the steps (128 atoms): 3,572 s on 16 vCPUs (AMD EPYC).", "rev-vdW-DF2 relaxation of a slab in our DFT code (99 atoms): 82 s on 16 vCPUs (AMD EPYC).", "rev-vdW-DF2 single point on a slab in our DFT code, with a search for lower electronic states, 3 runs (99 to 128 atoms): 55 to 866 s each on 16 vCPUs (AMD EPYC).", "r²SCAN+rVV10 single point on a slab in our DFT code, with a search for lower electronic states, 2 runs (99 to 128 atoms): 239 to 669 s each on 16 vCPUs (AMD EPYC, Intel Xeon).", "optB88-vdW single point on a slab in our DFT code, with a search for lower electronic states, 2 runs (99 to 128 atoms): 86 to 105 s each on 16 vCPUs (AMD EPYC).", "RPBE single point on a slab in our DFT code, with a search for lower electronic states, 2 runs (99 to 128 atoms): 40 to 232 s each on 16 vCPUs (AMD EPYC, Intel Xeon).", "searches for saddles and their ends with a learned potential, and not DFT (128 atoms): 35 s on one shared H100.", "rev-vdW-DF2 force constants of an adsorbate by finite differences in our DFT code, 5 runs (128 atoms): 1,330 to 5,318 s each on 16 vCPUs (AMD EPYC, Intel Xeon)."]}